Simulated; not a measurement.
{"formula": "K3CaCd2F9", "space_group": "P-3m1", "property": "refractive index and optical absorption", "method": {"name": "r²SCAN by independent particles, moved to HSE06's gap, without excitons, local fields, phonons or spin–orbit coupling", "program": "dft", "known_error": "In our tests on 54 crystals with direct gaps over 1.2 eV, it missed the refractive index measured below the gap by 3% on average, while Abbe numbers were about a quarter too high, and absorption near the edge was often only half the measured."}, "notes": ["The onsets rest on HSE06's gap, which is too narrow in such halides, and leave out excitons, which lower a real edge and so take back part of that error. In our tests on five, that gap lay from 1.5 eV under the measured edge of absorption to 0.3 above it.", "The remaining notes are on the crystal's structure and ground state.", "The gap of a halide in r²SCAN is typically 25 to 35% too narrow, by our tests."], "structure": {"cell": {"a": 6.211, "c": 7.634}, "sites": [["K", "1a", 0, 0, 0], ["K", "2d", "1/3", "2/3", 0.3127], ["Ca", "1b", 0, 0, 0.5], ["Cd", "2d", "1/3", "2/3", 0.8312], ["F", "3e", 0.5, 0, 0], ["F", "6i", 0.1648, 0.8352, 0.671]], "relaxed_in": "r²SCAN", "starting_structure": "a calculated one from the Alexandria database"}, "values": {"refractive_index_at_long_wavelengths": 1.44, "electronic_permittivity": 2.07, "refractive_index_at_589_nm": 1.45, "birefringence_at_long_wavelengths": 0.0, "birefringence_at_589_nm": 0.0, "abbe_number": 81, "onset_of_direct_absorption_at_1_per_μm_eV": 6.96, "onset_above_band_gap_eV": 0.76, "onset_of_direct_absorption_at_10_per_μm_eV": 7.71, "direct_absorption_at_589_nm_per_μm": 0, "efficiency_of_an_ideal_solar_cell_0.5_μm_thick_by_direct_absorption_percent": 0.0}, "ground_state": {"method": "r²SCAN", "program": "dft", "energy_above_hull_meV_per_atom": 27, "magnetic_order": "none"}, "notes_on_the_results": {"notes": ["Every transition is moved up by 1.30 eV, which makes the least direct gap 6.20 eV, as in HSE06. That is also its band gap.", "The transition across r²SCAN's least direct gap, at Γ, is weak: its Kane energy 2|p|²/m is 0.07 eV, as a mean over polarisations (0.10 across c and 0.00 along c). That is summed over the 2 transitions within about 0.03 eV of the lowest. The first transition at that point whose mean Kane energy is 1 eV or more lies 1.37 eV higher.", "Direct absorption that is under 1 per μm, but can still matter in a thick piece, begins at the least direct gap of 6.20 eV.", "Some polarisation reaches 1 per μm at 6.86 eV, and at 7.38 eV all of them do, a spread of 0.52 eV. By axis, it is first reached at 6.86 eV across c and 7.38 eV along c.", "Up to 13 eV, the mean ε₂, smoothed by 0.1 eV, has peaks of 1.0 at 9.9 eV and 2.4 at 12.3 eV."]}, "run_times": {"this_property": ["HSE06 single point with band energies (15 atoms, 18 k-points, bands at 2 k-points): 17 s on 16 vCPUs (Intel Xeon).", "r²SCAN single point with independent-particle optics (15 atoms, 100 k-points, 127 bands, k·p interpolation between the k-points): 83 s on 4 vCPUs (Intel Xeon).", "r²SCAN single point with independent-particle optics (15 atoms, 100 k-points, 1 k-point for the optics, 37 empty bands): 31 s on 4 vCPUs (Intel Xeon).", "Together these used 12 vCPU-minutes."]}}